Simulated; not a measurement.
{"formula": "Bi3FeMo2O12", "space_group": "C2/c", "property": "relaxed structure and ground state", "method": {"name": "revPBE+D3", "program": "dft", "in_general": "The crystal is relaxed with density functional theory in a plane-wave PAW code, using revPBE+D3, with spin. That is revPBE, a GGA functional, with the D3(BJ) correction for dispersion forces. DFT starts from a learned potential's guess (PET-MAD or PET-OMat) where that lies near the starting structure, and from the starting structure too where the guess goes far. A few collinear magnetic orders are tried wherever a moment survives, and the relaxation keeps the starting symmetry unless such an order lowers it. All this is at 0 K, for perfectly ordered crystals, without zero-point energy, spin–orbit coupling or a Hubbard U."}, "caution": "Some of these results are doubtful; see the notes after them.", "structure": {"cell": {"a": 16.936, "b": 11.733, "c": 5.294, "beta": 107.64}, "sites": [["Bi", "4e", 0, 0.1525, 0.25], ["Bi", "8f", 0.1521, 0.3873, 0.4079], ["Fe", "4e", 0, 0.6209, 0.25], ["Mo", "8f", 0.1677, 0.1272, 0.9216], ["O", "8f", 0.05, 0.2948, 0.5303], ["O", "8f", 0.0883, 0.4567, 0.0022], ["O", "8f", 0.0895, 0.0461, 0.6961], ["O", "8f", 0.1162, 0.2087, 0.1193], ["O", "8f", 0.2169, 0.2106, 0.7359], ["O", "8f", 0.2459, 0.0412, 0.1418]], "relaxed_in": "revPBE+D3", "starting_structure": "a calculated one from the Materials Project", "before_relaxation": {"space_group": "C2/c", "cell": {"a": 17.137, "b": 11.834, "c": 5.348, "beta": 107.61}, "sites": [["Bi", "4e", 0, 0.1559, 0.25], ["Bi", "8f", 0.1519, 0.3876, 0.41], ["Fe", "4e", 0, 0.6181, 0.25], ["Mo", "8f", 0.1681, 0.1284, 0.9244], ["O", "8f", 0.0498, 0.2967, 0.5293], ["O", "8f", 0.0879, 0.4585, 0.0076], ["O", "8f", 0.0904, 0.0475, 0.6969], ["O", "8f", 0.1158, 0.2095, 0.1231], ["O", "8f", 0.2167, 0.2124, 0.737], ["O", "8f", 0.247, 0.0416, 0.1417]]}}, "values": {"volume_Å3_per_atom": 13.92, "density_g_per_cm3": 7.07, "formation_energy_eV_per_atom": -1.606, "band_gap_eV": 1.42, "magnetic_order": "antiferromagnetic", "net_spin_moment_μB_per_formula_unit": 0.0, "largest_atomic_spin_moment_μB": 3.59}, "notes_on_the_results": {"notes": ["Relaxed Bi₃FeMo₂O₁₂: space group C2/c, 36 atoms in the primitive cell, 13.92 Å³ per atom, 7.07 g/cm³", "Neighbours: Bi1 has 8 O (4 at 2.22 to 2.37 and 4 at 2.69 to 2.84 Å). Bi2 has 8 O at 2.24 to 2.80 Å. Fe has 4 O at 1.91 Å [FeO₄ tetrahedron, angles 103 to 123°]. Mo has 4 O at 1.76 to 1.82 Å [MoO₄ tetrahedron, angles 106 to 115°]. O1 and O2 have 1 Fe at 1.91 Å and 2 Bi at 2.22 to 2.29 Å. O3, O5 and O6 have 1 Mo at 1.76 to 1.79 Å and 2 Bi at 2.57 to 2.84 Å. O4 has 1 Mo at 1.82 Å and 2 Bi at 2.37 and 2.56 Å. The shortest Bi–Fe distance is 3.57 Å, Bi–Bi 3.69 Å, Bi–Mo 3.76 Å, Fe–Fe 3.88 Å and Mo–Mo 3.92 Å.", "Formation energy: −1.606 eV per atom, from rhombohedral Bi (space group R-3m), ferromagnetic bcc Fe (space group Im-3m), bcc Mo (space group Im-3m) and O₂ molecules.", "D3's coefficients for Fe and Mo aren't steady in this crystal. As its lengths go from 85% to 102%, their change moves D3's energy by 95 meV per atom, by the program s-dftd3. In our tests of HSE06+D3, crystals in which it moved by over 8 meV per atom typically came out 2% larger in volume than in r²SCAN+rVV10, and others 3% smaller. So this cell and its energy may be false.", "Magnetism: antiferromagnetic, with no net moment. Spins are opposed in half of the Fe–Fe pairs at 3.88 Å and in all at 5.29 Å. The spins form (1 1 −1) layers 1.2 to 3.6 Å apart, two up and two down. The moments within atomic spheres, whose radii are about 0.4 of each atom's shortest bond and so grow with it, are Fe ±3.59, O1 ±0.14, O2 ±0.15 μB.", "This is the lowest state found from ten collinear starts. On the structure relaxed from parallel spins, rougher runs with fewer k-points give the states these energies in meV per Fe, by the share of Fe–Fe pairs that are opposed: this order (half at 3.88 Å and none at 8.62 Å), −12.7; half at 3.88 Å and half at 8.62 Å, −12.6; half at 3.88 Å and all at 8.62 Å, −12.6; all at 3.88 Å and all at 8.62 Å, −6.3; parallel, 0. With the full k-points, and relaxed only where that promised a gain, this state lies 12.7 meV per Fe below parallel spins. Relaxing this order promised next to no gain, so its structure is the one to which the parallel start relaxed. The list leaves out further states, from −6.2 up.", "Band gap (revPBE+D3): 1.42 eV. Whether it is direct is left open, since the calculated cell, of 72 atoms, is nearly 6 copies of a smaller one, whose bands it folds together. Spin–orbit coupling, which is left out, may narrow or close this gap. In our tests on 266 insulators with bismuth, pooled over methods from PBE and r²SCAN to hybrids and G₀W₀, it took 0.45 eV off the gap in the median, and up to 1.7."], "on_the_method": {"caveats": ["D3's coefficients for Fe and Mo aren't steady in this crystal. As its lengths go from 85% to 102%, their change moves D3's energy by 95 meV per atom, by the program s-dftd3. In our tests of HSE06+D3, crystals in which it moved by over 8 meV per atom typically came out 2% larger in volume than in r²SCAN+rVV10, and others 3% smaller. So this cell and its energy may be false.", "Whether it is direct is left open, since the calculated cell, of 72 atoms, is nearly 6 copies of a smaller one, whose bands it folds together. Spin–orbit coupling, which is left out, may narrow or close this gap. In our tests on 266 insulators with bismuth, pooled over methods from PBE and r²SCAN to hybrids and G₀W₀, it took 0.45 eV off the gap in the median, and up to 1.7.", "D3's coefficients change steeply with this crystal's size, which may have given it a false cell, energy, modulus or magnetic order."]}}, "run_times": {"this_calculation": ["The learned potential PET-OMat, first guess at the structure, which DFT may not use (36 atoms): 9 s on 4 vCPUs (Intel Xeon).", "revPBE+D3 single point, 11 runs (spin-polarised): from 11 s (36 atoms, 24 k-points) to 79 s (72 atoms, 48 k-points) on 16 vCPUs (AMD EPYC), summing to 4.3 min.", "revPBE+D3 single point, 5 runs (36 atoms, light settings): from 10 s (12 k-points) to 24 s (18 k-points, spin-polarised) on 4 vCPUs (AMD EPYC), summing to 81 s.", "revPBE+D3 relaxation (36 atoms, 24 k-points, spin-polarised, 10 steps): 23 s on 16 vCPUs (AMD EPYC).", "revPBE+D3 single point with band energies, 2 runs (72 atoms, 48 k-points, spin-polarised): 2.1 min (bands at 36 k-points) and 8.1 min (bands at 45 k-points) on 16 vCPUs.", "s-dftd3, D3 dispersion energies at several volumes (36 atoms): 2 s on 4 vCPUs (Intel Xeon).", "Together these used 4.1 vCPU-hours."]}}